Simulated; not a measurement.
{"kind": "the pinning of a ferroelectric domain wall by a point defect", "material": "HfO₂", "phase": "the polar orthorhombic phase (Pca2₁), with its long axis a, its polar and spacer layers of oxygen stacked along b, and its polar axis c. Its non-polar parent is taken as the cubic fluorite", "condition": "a bulk crystal strained across its polar axis, by +1% in both directions, with c relaxed, as in a film", "wall": "180° wall on (010), with the tetragonal pattern reversed and the polar layers in register, which is locally Pbca", "domains": "B is A under the operation (a,b,−c) about a cation's site of the cubic fluorite. The tetragonal pattern is the oxygen columns' alternating shift along a.", "route": "As the wall moves, the threefold oxygens pass through the cations' plane, into the next tetrahedron along c. A layer that is half switched shears towards the monoclinic phase, and isn't counted as a form of this wall.", "defect": "a vacancy of O, with a charge of +2", "site": "at (0.25, 0.25, 0.25) of the non-polar parent's cell. The oxygen's site has 4 cation neighbours in A and 4 in B", "method": "Plane-wave PAW DFT at 0 K, with no applied field and no zero-point energy, in our DFT code, whose builds are named with the runs below. The main method is r²SCAN+rVV10, on whose forces the structures were relaxed. The periodic cell has 168 sites and two walls, and is 35 Å long. Its vectors are held at the clean cell's, midway through a step. The defect repeats every 7.3 Å along the wall, one to 53 Å², and every energy is for that area. A uniform background balances its charge, with no correction. Its images make a charged sheet, whose field can attract a wall that is more polarisable than a domain. One wall was put at 4 places, 5.1 Å apart. At each, the defect began on its own site, wherever the switching had carried that, and its diffusion wasn't searched. Deep in a domain the defect lies 10.1 Å or more from either wall. Each time DFT relaxed it, the learned potential PET-MAD then relaxed 11 shaken copies, and DFT tried the lowest other forms that it found, and those from the wall's other places, if any. PET-MAD also relaxed up to 18 starts each time with one nearby oxygen moved by about 1 Å. DFT tried up to three low forms from those, and any like forms from the other places, short of a hop, which lowered none of the structures. A wall's stated distance leaves out any slide or lean of under a fifth of a step. At its lowest place, the host's moves and any empty site count from a clean cell whose wall lies only about there, which can shift them by 0.1 Å or more. A climbing elastic band joins each place to the next. It began on the clean wall's path, and on another too where PET-MAD found a lower one from other orders of the moving rows. The values in r²SCAN, PBEsol, LDA and HSE06 are single points on the main method's structures, stretched to each one's own lattice, which tend to agree better than separate relaxations would. Our DFT code's energies are on a shifted 2×2×1 k-mesh, at a cutoff of 540 eV (510 in HSE06). Its search for lower electronic states was on for each of those points, which were closed shells, without spin.", "numerical_checks": "For 55 cases in AlN, GaN and ZnO, a cell of 1.5 or 2 times the area, with longer columns, changed 54 bindings by 0.012 eV on average (7% of their mean size, and 0.15 eV at most, though some under 0.04 eV rose by half or more), and one by 0.22 eV, or 46% (GaN's N vacancy with a charge of +3, which took another form in the wider cell). But the barrier through the defect, less the clean wall's, fell in 46 of the 47 that have one, on average by about 100% of its mean size, and in nine enough to change its sign. For three defects in PbTiO₃, at 2.25 times the area, those two changes were 27% and 87%. For six at HfO₂'s Pbca wall, at twice the area, they were 7% and 104%, and for a charged vacancy the second changed sign. At another of HfO₂'s (010) walls three bindings fell by 8 to 38%, most for a charged vacancy that had held the wall partway through a step. So barriers, and such bindings, hold only for the cell that is named. Other walls of fluorites, and the niobates, hadn't been compared so. In 16 cases VASP's bindings on the same structures differed by 4% on average. Three times as many shaken copies changed none of 15 defects in AlN, HfO₂ and PbTiO₃ by over 1 meV, but shakes can miss a lower form altogether. Only fluorites can have had such starts, and the method says if they did. ", "series": ["The 180° wall on (010), with the tetragonal pattern reversed and the polar layers in register, which is locally Pbca, moving so that the threefold oxygens pass through the cations' plane, into the next tetrahedron along c, in HfO₂, a bulk crystal strained across its polar axis, by +1% in both directions, with c relaxed, as in a film, with a defect at (0.25, 0.25, 0.25) of the non-polar parent's cell, in a supercell of 168 sites, changing the defect", "The 180° wall on (010), with the tetragonal pattern reversed and the polar layers in register, which is locally Pbca, moving so that the threefold oxygens pass through the cations' plane, into the next tetrahedron along c, in HfO₂, with a vacancy of O, with a charge of +2, at (0.25, 0.25, 0.25) of the non-polar parent's cell, changing the biaxial strain"], "lab_check": "No measured wall energy, barrier or binding energy was found for HfO₂ or ZrO₂, so these values are unchecked. Of the first twelve 180° walls calculated in Hf₀.₅Zr₀.₅O₂, the main method's lowest is the one that is locally Pbca, which is the one that has been imaged (PMC8814215). That is a weak test, since earlier calculations agree. A preprint's line scans find more La at two of HfO₂'s walls than in the domains (arXiv:2603.15041), and our mark, set beforehand, was that La paired with a vacancy binds by over 0.05 eV at more than half of the walls. It does so at four of the six that were calculated, one of them by only 0.07 eV, and the other two give no binding, since the vacancy hops. That too is weak, as it tests only a sign, and our rule for telling a hop was settled after those runs.", "frame": "The wall lies in the xy plane, with the domain A above it and B below, and a step moves it upwards, so that B grows. From the non-polar parent, A's cations are shifted against its anions towards +x, and B's towards −x, and at a 90° wall both towards +z as well. A row is a line of atoms along x.", "meanings": "The binding energy is how far the lowest of the wall's places lies below the defect deep in the domain that it prefers. It's about zero or negative for a defect that repels the wall. It's counted from the named site, and another may be far lower even in a domain. The highest climb is the largest rise from any place to a later one as the wall passes, where steps beyond those calculated are taken to have the clean barrier.", "binding_energy_eV": {"r²SCAN+rVV10": -0.001, "r²SCAN": 0.001, "PBEsol": 0.0, "LDA": -0.002, "HSE06": 0.002}, "energy_deep_in_B_less_that_deep_in_A_eV": {"r²SCAN+rVV10": 0.0, "r²SCAN": 0.001, "PBEsol": 0.0, "LDA": 0.0, "HSE06": 0.001}, "clean_wall's_barrier_eV": {"r²SCAN+rVV10": 0.86, "r²SCAN": 0.898, "PBEsol": 0.836, "LDA": 0.855, "HSE06": 0.973}, "barrier_of_the_step_through_the_defect_upwards_and_downwards_eV": {"r²SCAN+rVV10": [1.31, 1.322], "r²SCAN": [1.362, 1.377], "PBEsol": [1.217, 1.247], "LDA": [1.204, 1.247], "HSE06": [1.435, 1.46]}, "highest_climb_to_pass_the_defect_upwards_and_downwards_eV": {"r²SCAN+rVV10": [1.375, 1.375], "r²SCAN": [1.43, 1.431], "PBEsol": [1.296, 1.296], "LDA": [1.296, 1.297], "HSE06": [1.514, 1.517]}, "agreement": "Every method puts the defect's binding energy to the wall within 0.02 of zero. The methods agree on the sign of the barrier of the step through the defect, as the mean of its two directions, less the clean wall's, and span 22% of the largest value. The methods agree on the sign of the highest climb to pass the defect, in the harder direction, less the clean wall's barrier, and span 19% of the largest value.", "as_the_wall_passes": {"states": ["defect deep in A", "wall 5.1 Å below the defect", "top of band 1", "wall 0.0 Å below the defect", "top of band 2", "wall 5.1 Å above the defect", "top of band 3", "wall 10.1 Å above the defect", "defect deep in B"], "energies_eV": {"r²SCAN+rVV10": [0.0, 0.057, 1.165, 0.065, 1.375, 0.053, 1.051, 0.001, 0.0], "r²SCAN": [0.0, 0.064, 1.209, 0.068, 1.43, 0.053, 1.097, -0.001, 0.001], "PBEsol": [0.0, 0.062, 1.098, 0.079, 1.296, 0.049, 1.027, 0.0, 0.0], "LDA": [0.0, 0.062, 1.107, 0.093, 1.296, 0.05, 1.049, 0.002, 0.0], "HSE06": [0.0, 0.074, 1.3, 0.08, 1.514, 0.054, 1.177, -0.002, 0.001]}}, "in_r²SCAN+rVV10": {"clean_wall_energy_mJ_per_m2": -17, "single_domain": {"lattice_Å": {"a": 5.284, "b": 5.068, "c": 5.013}, "tensile_stress_GPa": {"a": 4.7, "b": 4.8, "c": 0.0}, "change_of_polarisation_as_the_wall_passes_by_Berry_phases_µC_per_cm2": 138.1}, "deep_in_A": {"a vacancy of O": {"distances_of_the_nearest_counter_ions_from_the_empty_site_Å": [2.16, 2.36, 2.45, 2.56]}, "furthest_move_of_a_host_atom": "Hf, by 0.42 Å"}, "deep_in_B": {"a vacancy of O": {"distances_of_the_nearest_counter_ions_from_the_empty_site_Å": [2.16, 2.36, 2.45, 2.56]}, "furthest_move_of_a_host_atom": "Hf, by 0.42 Å"}, "at_the_lowest_of_the_wall's_places": {"a vacancy of O": {"distances_of_the_nearest_counter_ions_from_the_empty_site_Å": [2.16, 2.36, 2.45, 2.57]}, "furthest_move_of_a_host_atom": "Hf, by 0.43 Å"}}, "from_the_last_filled_level_to_the_first_empty_one_on_the_k-mesh_deep_in_A_deep_in_B_and_at_the_lowest_place_eV": {"about": "The charged sheet bends the bands across this cell, which can narrow these by 1 eV or more, and in a squat cell its images can widen them. So they're neither the crystal's gap nor a lone defect's level.", "r²SCAN+rVV10": [3.46, 3.46, 3.46], "HSE06": [4.42, 4.42, 4.42], "with_the_walls_and_no_defect": {"r²SCAN+rVV10": 5.08, "HSE06": 6.22}}, "structure_in_r²SCAN+rVV10": {"about": "The atoms within 3.9 Å of the defect at the lowest of the wall's places, in Å from it.", "atoms": ["O -2.132 -0.247 0.023", "Hf -1.185 1.423 1.117", "Hf -1.222 -1.344 -1.504", "O 2.348 -0.199 -0.083", "O 0.526 -0.557 -2.263", "O 0.063 -2.419 -0.252", "Hf 1.418 -1.665 1.102", "Hf 1.518 1.260 -1.640", "O 0.086 2.547 -0.403", "O 0.460 -0.626 2.520", "O 0.639 1.914 1.947", "O -2.029 0.424 -2.463", "O -1.959 0.496 2.714", "O -2.438 2.362 -0.324", "O -1.935 -2.181 2.056", "O 2.629 2.428 -0.348", "O -2.384 -2.856 -0.348", "O 0.435 1.973 -3.148"]}, "run_times": ["r²SCAN+rVV10 relaxation of the unit cell in our DFT code, with starts or steps proposed by the learned potential PET-MAD, and its Berry phases, 2 runs (12 atoms): 72 to 73 s each on 8 vCPUs (AMD EPYC).", "r²SCAN+rVV10 relaxations and elastic bands of a clean wall in our DFT code, with starts or steps proposed by the learned potential PET-MAD and a rough term for long-range fields (84 atoms): 1,926 s on 16 vCPUs (AMD EPYC).", "r²SCAN+rVV10 single points in our DFT code, with a search for lower electronic states, 3 runs (84 to 168 atoms): 652 to 2,133 s each on 16 vCPUs (AMD EPYC, Intel Xeon).", "r²SCAN+rVV10 relaxations and elastic bands of the clean wall in the defect's cell, in our DFT code, with starts or steps proposed by the learned potential PET-MAD (168 atoms): 4,374 s on 16 vCPUs (Intel Xeon).", "r²SCAN+rVV10 relaxations of the defect with the wall at one place, in our DFT code, with starts or steps proposed by the learned potential PET-MAD, 6 runs (167 atoms): 303 to 633 s each on 16 vCPUs (AMD EPYC, Intel Xeon).", "r²SCAN+rVV10 relaxations in our DFT code, where the defect's forms at the wall's places differed, from each other's: 7 s on 16 vCPUs (AMD EPYC).", "a search by the learned potential PET-MAD for forms of the defect with one anion moved far, and r²SCAN+rVV10 relaxations in our DFT code of any low ones, 6 runs: 175 to 263 s each on 16 vCPUs (AMD EPYC, Intel Xeon).", "r²SCAN+rVV10 elastic bands of one step of the wall, in our DFT code, with starts or steps proposed by the learned potential PET-MAD, 3 runs (167 atoms): 1,404 to 3,929 s each on 16 vCPUs (AMD EPYC, Intel Xeon).", "r²SCAN relaxation of the unit cell in our DFT code, with starts or steps proposed by the learned potential PET-MAD, and its Berry phases, 2 runs (12 atoms): 61 to 86 s each on 8 vCPUs (AMD EPYC).", "r²SCAN single points in our DFT code, with a search for lower electronic states, 2 runs (167 to 168 atoms): 1,174 to 1,475 s each on 16 vCPUs (Intel Xeon).", "PBEsol relaxation of the unit cell in our DFT code, with starts or steps proposed by the learned potential PET-MAD, and its Berry phases, 2 runs (12 atoms): 63 to 69 s each on 8 vCPUs (AMD EPYC).", "PBEsol single points in our DFT code, with a search for lower electronic states, 2 runs (167 to 168 atoms): 257 to 372 s each on 16 vCPUs (AMD EPYC, Intel Xeon).", "LDA relaxation of the unit cell in our DFT code, with starts or steps proposed by the learned potential PET-MAD, and its Berry phases, 2 runs (12 atoms): 55 to 124 s each on 8 vCPUs (AMD EPYC).", "LDA single points in our DFT code, with a search for lower electronic states, 2 runs (167 to 168 atoms): 244 to 340 s each on 16 vCPUs (AMD EPYC, Intel Xeon).", "HSE06 relaxation of the unit cell in our DFT code, with starts or steps proposed by the learned potential PET-MAD, 2 runs (12 atoms): 63 to 126 s each on 8 vCPUs (AMD EPYC).", "HSE06 single points in our DFT code, with a search for lower electronic states (168 atoms): 9,903 s on 16 vCPUs (Intel Xeon).", "HSE06 single points in our DFT code, with a search for lower electronic states (167 atoms): 189 s on one H100."]}